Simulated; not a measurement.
{"formula": "CrTa2SeS5", "space_group": "Cm", "property": "relaxed structure and formation energy", "method": {"name": "r²SCAN+rVV10", "program": "dft", "known_error": "On layered crystals in our tests, it missed measured formation enthalpies by 0.08 eV per atom and volumes by 1.9% on average. Its competing phases and elements may have used one too. Put on one zero, their energies agreed within 0.13 meV per atom in nine of ten, but about one magnetic run in fifty ended in another state."}, "notes": ["A learned potential took the relaxation's first steps, and DFT finished it. No distortion of lower symmetry was looked for, except any that an order of spins or orbitals brings, so the crystal may be unstable against one.", "The values with spin–orbit coupling rest on a further run, with no atom moved and the spins started along c. All the others leave it out.", "The hull is built from a list of measured and predicted phases of these elements, in the same method. Most of those were relaxed by a learned potential and then loosely by DFT, which in a few left the potential's cell as it was.", "In our tests the cohesive energies of 22 transition metals missed by 0.4 eV per atom on average, and a compound carries its elements' errors in proportion.", "The states at the Fermi level are averaged over about 0.1 eV.", "A label such as S1 counts that element's sites, in the structure's order.", "Our list of phases has no other structure of this formula, so none was compared.", "Without a U, r²SCAN+rVV10 can turn an insulating sulfide or selenide with moments into a metal, as r²SCAN did GaV₄S₈ in our tests, though most such metals had no gap in HSE06 either.", "r²SCAN+rVV10 can give a metal moments that are too large, or that the real one lacks, and can choose the wrong order."], "caution": "Some of these results are doubtful; see the notes after them.", "values": {"formation_energy_eV_per_atom": -1.02, "energy_above_hull_meV_per_atom": 72, "cohesive_energy_eV_per_atom": 5.3, "band_gap_eV": 0.0, "states_at_fermi_level_per_eV_per_atom": 0.39, "unenhanced_sommerfeld_coefficient_mJ_per_K2_per_mol_of_atoms": 0.91, "density_g_per_cm3": 6.17, "volume_Å3_per_atom": 19.53, "magnetic_order": "ferromagnetic", "kind_of_order_is_decided_in_this_method": false, "net_moment_μB_per_formula_unit": 2.0, "formation_energy_with_spin_orbit_eV_per_atom": -1.019, "band_gap_with_spin_orbit_eV": 0.0, "states_at_fermi_level_with_spin_orbit_per_eV_per_atom": 0.37, "dimensions_of_bonding": 2, "is_polar": true, "nearest_neighbours_Å": {"Cr–S": 2.4, "Ta–S": 2.45, "Cr–Se": 2.53}, "neighbours": {"Cr": "5 S at 2.40 Å, 1 Se at 2.53 Å and 6 Ta (4 at 3.28 and 2 at 3.35 Å) [CrS₅Se trigonal prism]", "Ta": "5 S at 2.45 Å, 1 Se at 2.57 Å, 3 Cr (2 at 3.28 and 1 at 3.35 Å) and 3 Ta (2 at 3.29 and 1 at 3.34 Å) [TaS₅Se trigonal prism]", "Se": "1 Cr at 2.53 Å and 2 Ta at 2.57 Å", "S1": "1 Cr at 2.40 Å and 2 Ta at 2.45 Å", "S2": "1 Cr at 2.40 Å and 2 Ta at 2.45 Å", "S3": "1 Cr at 2.40 Å and 2 Ta at 2.45 Å"}, "lowest_mixture_of_other_formulas": [{"formula": "CrTaS4", "space_group": "C2", "share_of_atoms": 0.556, "formation_energy_eV_per_atom": -1.084, "structure_is_by_analogy": true}, {"formula": "CrTa4S8", "space_group": "P6_3/mmc", "share_of_atoms": 0.241, "formation_energy_eV_per_atom": -1.288, "structure_is_by_analogy": true}, {"formula": "TaSe3", "space_group": "P2_1/m", "share_of_atoms": 0.148, "formation_energy_eV_per_atom": -0.762, "structure_is_from": "the Materials Project"}, {"formula": "TaS2", "space_group": "P6_3/mmc", "share_of_atoms": 0.056, "formation_energy_eV_per_atom": -1.209, "structure_is_from": "the Materials Project"}], "energy_above_that_mixture_meV_per_atom": 72}, "structure": {"cell": {"a": 5.733, "b": 9.892, "c": 6.466, "beta": 106.59}, "sites": [["Cr", "2a", 0, 0, 0], ["Ta", "4b", 0.0068, 0.3314, -0.0002], ["Se", "2a", 0.2432, 0, 0.7288], ["S", "2a", 0.4066, 0, 0.2376], ["S", "4b", 0.2625, 0.3369, 0.7543], ["S", "4b", 0.4198, 0.3364, 0.2457]], "relaxed_in": "r²SCAN+rVV10", "before_relaxation": {"source": "a calculated one, made by putting other elements into a structure from the Materials Project or the Crystallography Open Database and relaxing it with the learned potential PET-OMat", "space_group": "Cm", "cell": {"a": 5.704, "b": 9.825, "c": 7.688, "beta": 103.88}, "sites": [["Cr", "2a", 0, 0, 0], ["Ta", "4b", 0.0085, 0.3317, 0.0022], ["Se", "2a", 0.2529, 0, 0.7728], ["S", "2a", 0.389, 0, 0.1989], ["S", "4b", 0.2787, 0.3389, 0.7967], ["S", "4b", 0.4113, 0.3397, 0.2061]]}}, "notes_on_the_results": {"notes": ["Through its 1 Se and 5 S, Cr shares edges with 6 Ta. Through its 1 Se and 5 S, Ta shares edges with 3 Cr and 3 Ta.", "The strongest bonds, judged by their lengths, form layers, and the shortest contact between those is Se–S at 3.54 Å.", "The formation energy is relative to antiferromagnetic bcc Cr, bcc Ta, trigonal Se and orthorhombic S₈.", "The magnetic order is undecided, since the lowest states are too close to rank with confidence."]}, "run_times": {"relaxation_and_ground_state": ["r²SCAN+rVV10 single point (9 atoms, 45 k-points, spin-polarised): 16 s on 4 vCPUs (AMD EPYC).", "r²SCAN+rVV10 single point, 19 runs (light settings): from 8 s (9 atoms, 294 k-points) to 1.9 min (36 atoms, 72 k-points, spin-polarised) on 16 vCPUs (AMD EPYC), summing to 7.9 min.", "r²SCAN+rVV10 relaxation, 7 runs (spin-polarised): from 35 s (9 atoms, 245 k-points, 6 steps) to 26 min (36 atoms, 56 k-points, 12 steps) on 16 vCPUs (AMD EPYC), summing to 38 min.", "r²SCAN+rVV10 single point with band energies, 3 runs (9 atoms, 768 k-points, spin-polarised): from 37 s (bands at 70 k-points) to 73 s (bands at 376 k-points) on 16 vCPUs (AMD EPYC), summing to 2.5 min.", "r²SCAN+rVV10 single point with density of states (9 atoms, 100 k-points, 800-point k-mesh for the density of states, spin-polarised): 19 s on 16 vCPUs (AMD EPYC).", "r²SCAN+rVV10+SOC single point with density of states (9 atoms, 100 k-points, 800-point k-mesh for the density of states): 2.9 min on 16 vCPUs (AMD EPYC).", "Together these used 14 vCPU-hours."]}}